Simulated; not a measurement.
{"what": "The least recoil energy that knocks GaF off a surface, as in sputtering and in the ion step of plasma atomic layer etching", "surface": "a rearranged form of fluorinated β-Ga₂O₃(010), with terminal F and bridging F", "kick": "It's given to the group GaF, led by its Ga, with ligands that it shared with its neighbours, along the outward normal. All its atoms get the same velocity, whereas a real collision usually hits one. Of a recoil of the Ga alone, only 79% would be the motion of the group as a whole, so its threshold could be quite different.", "series": "Other records change the material, its ending, the modifier, its coverage, the kicked atoms or the angle.", "method": "Born–Oppenheimer molecular dynamics in plane-wave PAW DFT, with r²SCAN in VASP, a cutoff of 400 eV and no dipole correction. It has Γ alone, Gaussian smearing of 0.08 eV, whose free energy it follows, and the PAW files F, Ga_d and O.", "search": "The kicked atoms are given one common velocity, and the rest start still, at 0 K. Velocity Verlet moves them on VASP's forces, with no thermostat and a time step that keeps each move under about 0.1 Å. As bonds stretch, the electrons are solved again from spin-polarised starts, and a lower state is taken. A trial near the threshold then goes back to about where that state became the lower. The energy that it still gains is added to the outward motion of the kicked atoms and their ligands. A trial ends once the leading atom has turned back, or has come clear, with whatever it carries, by 2.5 Å more than the covalent radii's sum and at least 4 Å, or by 0.8 Å less once it's over the whole slab and pulled by under 0.2 eV/Å. One that does neither in 1.6 ps or 700 steps, or that nears the slab's next image, counts as not leaving. One that is clear counts as leaving if it has energy to spare. That is its kinetic energy along the normal, less the binding that remains and the numerical drift of the total energy, of which a hot molecule, or one with atoms that weren't kicked, is charged only its rise's share. The binding comes from the slab and the fragment calculated apart, each neutral and as it stands. Kicks are tried until one that takes it off and one that doesn't lie within 6%. That assumes that a stronger kick never does less, which can fail where the atom runs into others or can take them with it. Where that seemed likely, a weaker kick was tried too.", "limits": "This is one site and one direction, and counts only the first flight. What leaves is taken to be neutral, and the electrons stay in their lowest state that was found. Their total spin is free to change, which a real flight may be too quick for, and would then cost more. There are no vibrations, which would spread the threshold, and no spin–orbit coupling, which would lower it for a heavy open-shell atom. It isn't the ion energy at which sputtering begins, since an ion passes on only part of its energy, and that has to be turned outwards.", "check_against_measurements": "Three thresholds in r²SCAN were checked against electron-beam damage. A threshold's largest part is the energy to free an atom, which was checked by 24 elements' cohesive energies, without zero-point or spin–orbit terms. In r²SCAN those are a mean of 0.36 eV (6%) off, and the differences between elements 0.51 eV (25%), of which 94% have the right sign. The three thresholds meet the marks that were set beforehand, and those differences miss theirs, of 20%. Neither check has a surface of this sort, so it's unchecked.", "slab": "Ga₄₈F₃₂O₅₆, over 137 Å². The slab was cut from the bulk crystal, with 6 planes, of which the lowest 2 are held. Some of the top layer's O were each exchanged for two F, at places that were sought with the learned potential PET-MAD and ranked in r²SCAN+rVV10. Its back has the same ending, which is held too. All that, and any count in its name, describes the surface as it was first made. A further search with nothing added, on learned potentials and then in DFT, found a rearranged form, which is the start here. Its energy against the first, in eV a cell, is -0.71 in r²SCAN+rVV10, -0.22 in RPBE and -0.39 in rev-vdW-DF2. Back bonds broken: 4 Ga–O and 4 Ga–F. New ones: 7 Ga–O and 4 Ga–F. A real surface needn't have this form. Its lattice is r²SCAN+rVV10's, from our DFT code. Its free atoms were relaxed in r²SCAN in VASP, to a largest force of 0.04 eV/Å.", "threshold_in_r²SCAN": {"eV": 14.3, "between_eV": [13.73, 14.49], "found": "where the spare energy vanishes, by interpolation", "the_Ga_leaves_just_above_it_as": "GaF₄"}, "the_kicked_atoms": {"about": "In r²SCAN, before the kick. Bonds are judged by distance, up to 1.25 times the covalent radii's sum, but none is counted between a compound's cations, and only one for an H on a non-metal. Bader's charges scatter by about 0.1 e between like atoms.", "kicked_mass_Da": 88.7, "depth_of_the_Ga_under_the_highest_atom_Å": 1.57, "bonds_to_the_rest_Å": {"Ga–O": [2.0, 2.01], "Ga–F": [1.89, 1.9, 1.92], "F–Ga": [1.92]}, "bonds_within_the_group_Å": {"Ga–F": [1.87]}, "in_the_way": "Going straight, a kicked Ga would pass 1.46 Å from F 121. They're 1.89 Å apart at rest, and their covalent radii sum to 1.79. That atom is carried off too.", "Bader_charges_e": {"the_kicked_Ga": 2.1, "the_whole_group": 1.39, "mean_of_the_atoms_that_hold_it": {"F": -0.74, "Ga": 2.04, "O": -1.31}}, "the_slab's_gap_on_these_k_points_eV": 3.38}, "frozen_removal_energy": {"about": "The energy to take the kicked atoms far away with every atom frozen, theirs and the slab's, as single points on the r²SCAN structure. The slab and the free atoms are each neutral, and each the lowest that a few starting spins led to. The other methods start from r²SCAN's electronic states, and only rVV10 has long-range dispersion. Nothing relaxes, so it's more than a desorption energy.", "eV": {"r²SCAN": 10.71, "r²SCAN+rVV10": 11.04, "PBEsol": 9.96, "RPBE": 8.0, "HSE06": 11.05}, "the_methods": "agree that it costs energy", "spread_eV": 3.05, "spread_%_of_r²SCAN's": 28.5, "moments_in_r²SCAN_μB": {"free GaF": 0, "the slab that is left": 2.0}}, "trials_in_r²SCAN": [{"kick_eV": 13.73, "outcome": "GaF₄ comes clear, but would fall back", "after_fs": 232, "steps_calculated": 101, "highest_rise_of_the_group's_centre_Å": 5.43, "kinetic_energy_along_the_normal_eV": 1.3, "binding_that_remains_eV": 1.67, "spare_eV": -0.47, "gained_by_changes_of_spin_state_eV": 0.01, "drift_of_the_total_energy_%_of_the_kick": 1.3}, {"kick_eV": 14.49, "outcome": "GaF₄ leaves", "after_fs": 212, "steps_calculated": 98, "highest_rise_of_the_group's_centre_Å": 5.52, "kinetic_energy_along_the_normal_eV": 2.13, "binding_that_remains_eV": 1.88, "spare_eV": 0.12, "gained_by_changes_of_spin_state_eV": 0.03, "drift_of_the_total_energy_%_of_the_kick": 1.5}, {"kick_eV": 15.29, "outcome": "GaF₄ leaves", "after_fs": 200, "steps_calculated": 96, "highest_rise_of_the_group's_centre_Å": 5.57, "kinetic_energy_along_the_normal_eV": 2.84, "binding_that_remains_eV": 1.9, "spare_eV": 0.76, "gained_by_changes_of_spin_state_eV": 0.04, "drift_of_the_total_energy_%_of_the_kick": 1.9}], "the_slowest_flight_that_left": {"about": "In r²SCAN, after the kick of 14.49 eV. The rise, the kinetic energy and the pull are along the normal, for the centre of mass of the kicked atoms with any ligands that hung on them, less any that have broken away. Their moment is that within the PAW spheres, which hold only part of it.", "columns": ["fs", "rise_Å", "kinetic_energy_eV", "the_cell's_potential_energy_eV", "pull_back_eV_per_Å", "moment_μB"], "rows": [[9.47, 0.52, 12.55, 1.75, 6.1, 0.0], [20.1, 1.04, 9.69, 3.26, 4.52, 0.0], [32.06, 1.55, 7.56, 5.04, 4.11, 0.0], [44.54, 2.02, 5.5, 5.71, 4.71, 0.0], [62.05, 2.54, 2.83, 6.7, 4.45, 0.0], [83.26, 3.01, 1.9, 6.54, 0.89, 0.0], [112.87, 3.52, 0.96, 8.67, 0.62, 0.0], [143.93, 4.04, 2.2, 8.68, -3.58, 0.0], [164.51, 4.54, 2.99, 9.11, 0.56, 0.14], [185.03, 5.03, 2.08, 8.37, 2.84, 0.0], [211.72, 5.52, 1.42, 9.81, 0.68, 0.0]], "hardest_pull_eV_per_Å": 6.16, "at_a_rise_of_Å": 0.61, "as_GaF₄_comes_clear": {"angle_from_the_normal_deg": 4, "kinetic_energy_of_its_sideways_motion_eV": 0.01, "kinetic_energy_of_its_rotation_and_vibration_eV": 1.64, "kinetic_energy_of_the_slab_eV": 1.11, "largest_move_of_an_atom_of_the_slab_Å": 0.37}}, "tests_of_the_method": {"The frozen removal energy in r²SCAN on a shifted 2×2 mesh": {"eV": 10.72, "difference_eV": 0.02, "difference_%": 0.2}}, "structure": {"about": "In Å, with atoms counted from 0.", "cell": [[11.595, 0.0, 0.0], [-2.913, 11.854, 0.0], [0.0, 0.0, 24.6]], "symbols": ["F", "F", "F", "F", "F", "F", "F", "F", "Ga", "Ga", "Ga", "Ga", "F", "F", "F", "F", "Ga", "Ga", "Ga", "Ga", "O", "O", "O", "O", "F", "F", "F", "F", "O", "O", "O", "O", "O", "O", "O", "O", "Ga", "Ga", "Ga", "Ga", "Ga", "Ga", "Ga", "Ga", "O", "O", "O", "O", "O", "O", "Ga", "Ga", "O", "O", "O", "O", "Ga", "Ga", "Ga", "Ga", "O", "O", "O", "Ga", "Ga", "O", "O", "O", "O", "Ga", "Ga", "Ga", "Ga", "O", "O", "O", "O", "Ga", "Ga", "F", "F", "Ga", "Ga", "O", "O", "Ga", "Ga", "O", "O", "O", "O", "Ga", "Ga", "Ga", "Ga", "O", "O", "O", "Ga", "Ga", "O", "O", "O", "O", "Ga", "Ga", "Ga", "Ga", "O", "O", "O", "O", "O", "Ga", "Ga", "Ga", "Ga", "O", "O", "O", "O", "F", "F", "O", "F", "F", "F", "F", "F", "F", "F", "F", "F", "F", "F", "F"], "positions": [[8.244, 10.016, 2.0], [0.421, 1.846, 2.002], [6.208, 1.847, 2.006], [2.45, 10.017, 2.001], [1.438, 5.93, 2.186], [7.235, 5.93, 2.186], [10.134, 5.93, 2.371], [4.337, 5.929, 2.371], [0.072, 5.023, 3.224], [8.6, 6.838, 3.224], [2.802, 6.839, 3.224], [5.868, 5.022, 3.224], [7.126, 11.844, 3.573], [1.545, 0.019, 3.572], [7.342, 0.02, 3.572], [1.327, 11.842, 3.574], [7.489, 9.884, 3.566], [1.18, 1.976, 3.566], [6.975, 1.976, 3.567], [1.692, 9.885, 3.566], [7.253, 3.825, 3.608], [1.418, 8.035, 3.608], [7.216, 8.034, 3.609], [1.456, 3.826, 3.609], [10.237, 3.793, 3.646], [-1.565, 8.067, 3.646], [4.232, 8.066, 3.645], [4.438, 3.794, 3.647], [0.161, 9.838, 4.921], [5.959, 9.839, 4.92], [8.508, 2.022, 4.923], [2.711, 2.022, 4.922], [0.003, 5.939, 4.832], [8.669, 5.922, 4.832], [5.8, 5.938, 4.832], [2.871, 5.923, 4.832], [-0.009, 7.841, 4.893], [8.68, 4.019, 4.893], [5.79, 7.84, 4.894], [2.882, 4.02, 4.894], [-1.396, 10.79, 5.053], [10.066, 1.071, 5.054], [4.402, 10.79, 5.053], [4.268, 1.071, 5.055], [8.567, 10.038, 5.085], [0.104, 1.822, 5.086], [5.9, 1.823, 5.087], [2.77, 10.037, 5.085], [-1.284, 7.899, 6.393], [9.956, 3.969, 6.386], [-0.033, 4.853, 6.335], [8.695, 7.009, 6.336], [-1.368, 11.777, 6.615], [10.062, 0.063, 6.605], [1.333, 8.006, 6.491], [7.336, 3.865, 6.479], [1.35, 1.843, 6.538], [7.344, 9.995, 6.574], [5.687, 7.768, 8.023], [3.004, 4.084, 7.931], [8.573, 2.083, 7.972], [0.124, 9.753, 8.054], [2.832, 5.993, 7.915], [4.342, 1.079, 8.17], [4.342, 10.813, 8.142], [5.929, 1.969, 8.044], [2.756, 9.907, 7.999], [4.354, 7.909, 9.489], [4.259, 4.006, 9.422], [5.846, 4.939, 9.543], [2.859, 6.887, 9.513], [7.187, 2.024, 9.479], [1.603, 9.828, 9.49], [7.232, 0.067, 9.639], [1.39, 11.797, 9.676], [7.426, 3.947, 9.538], [1.285, 7.904, 9.636], [4.472, 8.916, 11.103], [3.26, 3.783, 10.985], [5.796, 5.848, 11.043], [2.776, 5.76, 10.947], [5.832, -0.061, 11.112], [5.816, 11.975, 11.094], [-7.053, 7.87, 6.427], [4.151, 3.983, 6.391], [-5.836, 4.876, 6.363], [2.926, 7.012, 6.349], [-7.181, 11.813, 6.584], [4.256, 0.064, 6.606], [-4.46, 8.015, 6.467], [1.539, 3.849, 6.478], [-4.454, 1.87, 6.541], [1.528, 10.009, 6.534], [-0.137, 7.774, 7.918], [-2.806, 4.091, 7.921], [2.779, 2.074, 7.976], [-5.71, 9.792, 8.007], [-2.914, 5.993, 7.897], [-1.458, 1.078, 8.169], [-1.461, 10.76, 8.179], [0.15, 1.941, 8.047], [-3.069, 9.92, 8.092], [-1.33, 7.82, 9.488], [-1.546, 3.966, 9.406], [0.03, 4.842, 9.43], [-2.974, 6.985, 9.457], [1.401, 2.031, 9.472], [-4.392, 9.8, 9.549], [1.473, 0.012, 9.698], [-4.329, 11.831, 9.683], [1.617, 3.942, 9.488], [-4.502, 7.928, 9.399], [-5.717, 10.063, 10.901], [-0.171, 7.842, 10.939], [-2.637, 3.784, 10.937], [0.026, -0.03, 11.078], [0.011, 12.032, 11.074], [0.041, 5.875, 7.904], [2.722, 2.004, 10.826], [5.819, 5.863, 7.938], [5.597, 13.823, 10.833], [-1.428, 11.75, 12.277], [-1.912, 3.994, 12.508], [2.89, 9.937, 10.872], [0.038, 1.881, 10.858], [0.034, 5.896, 10.94], [-0.387, 7.965, 12.648], [4.338, 0.034, 12.296], [3.832, 3.931, 12.62], [4.342, 11.861, 12.336], [5.774, 1.844, 10.85], [7.306, 11.964, 12.309], [0.098, 9.905, 10.839], [-2.965, 9.932, 10.888], [-2.892, 5.844, 10.884], [4.192, 7.907, 12.493]], "held_atoms": [0, 1, 2, 3, 4, 5, 6, 7, 8, 9, 10, 11, 12, 13, 14, 15, 16, 17, 18, 19, 20, 21, 22, 23, 24, 25, 26, 27, 28, 29, 30, 31, 32, 33, 34, 35, 36, 37, 38, 39, 40, 41, 42, 43, 44, 45, 46, 47], "kicked_atoms": [115, 131], "direction_of_the_kick": [0, 0, 1], "moves_of_over_0.2_Å_by_the_end_of_the_trial_at_14.49_eV": {"O 68": [-0.11, -0.15, 0.11], "Ga 69": [-0.14, -0.12, 0.16], "Ga 78": [-0.34, -0.08, 0.04], "F 79": [-0.02, 0.19, -0.08], "Ga 106": [0.08, -0.19, -0.1], "Ga 107": [-0.14, 0.15, -0.18], "Ga 115": [0.24, -0.02, 5.45], "O 118": [-0.31, -0.11, 0.18], "F 121": [-1.0, -0.07, 2.4], "F 124": [-0.69, -0.49, 5.31], "F 131": [2.77, -0.37, 5.81], "F 133": [-0.96, 0.95, 5.25]}}, "run_times": ["r²SCAN relaxation in VASP (136 atoms): 2,254 s on 32 vCPUs (AMD EPYC).", "single point in VASP (r²SCAN), 7 runs (131 to 136 atoms): 112 to 1,556 s each on 32 vCPUs (AMD EPYC, Intel Xeon).", "single points of a free atom or molecule in VASP, in several spin states (r²SCAN), 4 runs (2 to 5 atoms): 61 to 392 s each on 16 vCPUs (AMD EPYC, Intel Xeon).", "a leg of a r²SCAN trajectory in VASP, 18 runs (136 atoms): 3,254 to 7,904 s each on 32 vCPUs (AMD EPYC, Intel Xeon).", "single points in VASP (r²SCAN, r²SCAN+rVV10, PBEsol, RPBE), 2 runs (134 to 136 atoms): 411 to 1,695 s each on 32 vCPUs (AMD EPYC, Intel Xeon).", "single points of a free atom or molecule in VASP, in several spin states (r²SCAN, r²SCAN+rVV10, PBEsol, RPBE) (2 atoms): 72 s on 16 vCPUs (AMD EPYC).", "r²SCAN single point in VASP, with Bader's charges by critic2 (136 atoms): 145 s on 32 vCPUs (AMD EPYC).", "single points in VASP (r²SCAN, HSE06), 2 runs (134 to 136 atoms): 1,221 to 4,575 s each on 32 vCPUs (AMD EPYC, Intel Xeon).", "single points of a free atom or molecule in VASP, in several spin states (r²SCAN, HSE06) (2 atoms): 80 s on 16 vCPUs (AMD EPYC)."]}